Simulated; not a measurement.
{"formula": "Bi6SeO12", "space_group": "R-3", "property": "Raman spectrum", "method": {"name": "harmonic modes at Γ, from force constants, Born charges and Raman tensors by perturbation theory in r²SCAN, with Placzek's formula for a powder's areas at 532 nm and 300 K, off resonance", "program": "The DFT code, with our own scripts for the modes, their symmetries and their areas", "known_error": "In our tests on 40 insulators, half of 110 measured Raman lines were met within 1.4%, and nine in ten within 7%; the line of largest area was the one that is measured strongest in 8 of 10 crystals (whose spectra we took from memory), and no efficiency was set against a measured one."}, "notes": ["Strongest means of largest area. Widths aren't calculated, and a narrow line may stand taller.", "Only a few kinds of bond are examined in naming a mode's motion, so it may also stretch others.", "The vibrations are calculated without spin–orbit coupling, which can shift them with such heavy atoms.", "The remaining notes are on the crystal's structure and ground state.", "With spin–orbit coupling a gap in r²SCAN is usually too narrow, so it needn't be nearer the real one than the gap without."], "caution": "Some of these results are doubtful; see the notes after them.", "values": {"lines_allowed_by_symmetry": 18, "strongest_line_cm-1": 89, "strongest_line_percent_of_area": 33, "strongest_line_efficiency_1e-9_per_cm_per_sr": 2100, "total_efficiency_1e-9_per_cm_per_sr": 6400, "lines": [{"frequency_cm-1": 69, "symmetry": "Ag", "area_percent_of_strongest": "<1", "kinetic_energy_and_motion": "Bi 97%"}, {"frequency_cm-1": 69, "symmetry": "Eg", "area_percent_of_strongest": 14, "kinetic_energy_and_motion": "Bi 94%"}, {"frequency_cm-1": 89, "symmetry": "Ag", "area_percent_of_strongest": 100, "kinetic_energy_and_motion": "Bi 97%"}, {"frequency_cm-1": 92, "symmetry": "Eg", "area_percent_of_strongest": 7, "kinetic_energy_and_motion": "Bi 96%"}, {"frequency_cm-1": 125, "symmetry": "Ag", "area_percent_of_strongest": 2, "kinetic_energy_and_motion": "O 97%; turns SeO₆ groups"}, {"frequency_cm-1": 140, "symmetry": "Eg", "area_percent_of_strongest": 22, "kinetic_energy_and_motion": "Bi 84%, O 16%"}, {"frequency_cm-1": 154, "symmetry": "Ag", "area_percent_of_strongest": 41, "kinetic_energy_and_motion": "Bi 97%"}, {"frequency_cm-1": 191, "symmetry": "Eg", "area_percent_of_strongest": 23, "kinetic_energy_and_motion": "O 94%; turns SeO₆ groups"}, {"frequency_cm-1": 218, "symmetry": "Eg", "area_percent_of_strongest": 10, "kinetic_energy_and_motion": "O 89%"}, {"frequency_cm-1": 271, "symmetry": "Eg", "area_percent_of_strongest": 3, "kinetic_energy_and_motion": "O 92%; stretches Bi–O"}, {"frequency_cm-1": 307, "symmetry": "Ag", "area_percent_of_strongest": 3, "kinetic_energy_and_motion": "O 98%; stretches Bi–O"}, {"frequency_cm-1": 361, "symmetry": "Ag", "area_percent_of_strongest": 7, "kinetic_energy_and_motion": "O 99%"}, {"frequency_cm-1": 392, "symmetry": "Eg", "area_percent_of_strongest": 3, "kinetic_energy_and_motion": "O 100%; bends SeO₆ groups"}, {"frequency_cm-1": 432, "symmetry": "Ag", "area_percent_of_strongest": 12, "kinetic_energy_and_motion": "O 100%; bends SeO₆ groups"}, {"frequency_cm-1": 464, "symmetry": "Ag", "area_percent_of_strongest": "<1", "kinetic_energy_and_motion": "O 98%; stretches Bi–O"}, {"frequency_cm-1": 465, "symmetry": "Eg", "area_percent_of_strongest": "<1", "kinetic_energy_and_motion": "O 100%; stretches Se–O antisymmetrically"}, {"frequency_cm-1": 587, "symmetry": "Eg", "area_percent_of_strongest": "<1", "kinetic_energy_and_motion": "O 98%; stretches Bi–O"}, {"frequency_cm-1": 667, "symmetry": "Ag", "area_percent_of_strongest": 56, "kinetic_energy_and_motion": "O 99%; stretches Se–O symmetrically"}], "optical_modes_by_where_symmetry_allows_them": {"Raman": "9Ag + 9Eg", "infrared": "9Au + 9Eu"}, "mean_electronic_permittivity": 5.92}, "structure": {"cell": {"a": 10.412, "c": 9.186}, "sites": [["Bi", "18f", 0.0471, 0.2372, 0.6597], ["Se", "3a", 0, 0, 0], ["O", "18f", 0.0363, 0.161, 0.8894], ["O", "18f", 0.0399, 0.203, 0.3922]], "relaxed_in": "r²SCAN", "starting_structure": "a calculated one from the Alexandria database"}, "ground_state": {"method": "r²SCAN", "program": "dft", "energy_above_hull_meV_per_atom": 103, "magnetic_order": "none"}, "notes_on_the_results": {"notes": ["In the vibration at 89 cm⁻¹, with the largest move of an atom taken as 0.1 Å, the first-order changes of length include +0.02 Å for Se–O (1.83 Å long) and −0.10 to +0.07 Å for Bi–O (2.17 to 2.48 Å long, and changing most at 2.48).", "For the three strongest lines, the sites with at least 15% of the kinetic energy are: Bi (97%) in the Ag line at 89 cm⁻¹; O1 (99%) in the Ag line at 667 cm⁻¹; Bi (97%) in the Ag line at 154 cm⁻¹. An element's sites are numbered in the structure's order.", "With a least direct gap of only 2.48 eV in r²SCAN, the Raman strengths are rough, and in our test a gap of 1.2 eV gave ZnO the wrong strongest line. They grow fast as a gap narrows, so any error in the gap shows in them, and a laser of 2.33 eV that is near the real gap, or above it, gives other strengths, by resonance.", "A separate calculation of its harmonic spectrum, by frozen waves, found no imaginary mode at its own wavevectors.", "The remaining notes are on the crystal's structure and ground state.", "Without spin–orbit coupling, a wide gap in r²SCAN of an oxide of Bi is typically within about 10% of the measured edge of absorption."]}, "run_times": {"this_property": ["r²SCAN DFPT Γ-point phonons, permittivity and Born charges with their ground state (19 atoms, 4×4×4 k-mesh, further k-points of its own for the field's response): 3.6 min on 4 vCPUs (Intel Xeon 6975P-C).", "r²SCAN DFPT Raman tensors and χ⁽²⁾ with their ground state (19 atoms, 4×4×4 k-mesh, further k-points of its own for the field's response): 1.7 min on 16 vCPUs (Intel Xeon).", "Together these used 42 vCPU-minutes."]}}